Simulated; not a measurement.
{"formula": "NiFe(PO4)2", "space_group": "R3", "property": "Bader charges", "method": {"name": "r²SCAN+U (U = 2.4 eV on Ni and 2.5 eV on Fe), with Bader's analysis of the density", "program": "our DFT code", "known_error": "In our tests on over 100 crystals, our DFT code's and VASP's mean charges of an element differed by 0.01 e in the median, and by about 0.3 e at most, in perchlorates, where our DFT code's match a calculation with all the electrons."}, "notes": ["Sites are numbered by element in the order of the structure's list, and are given only where an element's atoms differ by 0.05 e or more.", "A Bader charge is not an oxidation state: in a salt it's usually smaller, and in an alloy it also counts how the atoms share the space.", "Our own script averages the atoms' charges, and gives any maximum of the density on a bond between two like atoms of a non-metal or metalloid to those atoms.", "The remaining notes are on the crystal's structure and ground state.", "In our tests on oxides, the gap in r²SCAN with a U missed measured ones by 0.5 eV on average, and was about as often too wide as too narrow.", "r²SCAN+U can choose the wrong magnetic order, or give one to a crystal that really has none."], "structure": {"cell": {"a": 8.505, "c": 20.377}, "sites": [["Ni", "3a", 0, 0, 0], ["Ni", "3a", 0, 0, 0.1393], ["Ni", "3a", 0, 0, 0.499], ["Fe", "3a", 0, 0, 0.3576], ["Fe", "3a", 0, 0, 0.6413], ["Fe", "3a", 0, 0, 0.8559], ["P", "9b", 0.0028, 0.702, 0.7476], ["P", "9b", 0.0365, 0.368, 0.9168], ["O", "9b", -0.007, 0.1702, 0.9248], ["O", "9b", 0.0021, 0.1966, 0.3104], ["O", "9b", 0.0404, 0.8459, 0.4278], ["O", "9b", 0.0425, 0.8258, 0.8089], ["O", "9b", 0.1378, 0.6682, 0.354], ["O", "9b", 0.1577, 0.4489, 0.8549], ["O", "9b", 0.1534, 0.6551, 0.7387], ["O", "9b", 0.1783, 0.473, 0.2373]], "relaxed_in": "r²SCAN+U (U = 2.4 eV on Ni and 2.5 eV on Fe)", "starting_structure": "a calculated one from the Alexandria database"}, "values": {"mean_charges_e": {"Ni": 1.49, "Fe": 2.06, "P": 3.9, "O": -1.42}, "charges_of_unlike_sites_e": {"Ni1": 1.47, "Ni2": 1.53, "Ni3": 1.47, "O1": -1.46, "O2": -1.48, "O3": -1.48, "O4": -1.3, "O5": -1.48, "O6": -1.2, "O7": -1.46, "O8": -1.48}, "mean_basin_volumes_Å3": {"Ni": 9.3, "Fe": 7.5, "P": 2.8, "O": 14.8}}, "ground_state": {"method": "r²SCAN+U", "program": "our DFT code", "energy_above_hull_meV_per_atom": 93, "magnetic_order": "antiferromagnetic"}, "run_times": {"this_property": ["Our DFT code, r²SCAN+U single point with Bader charges (72 atoms, 49 k-points, spin-polarised): 2.8 min on 16 vCPUs (AMD EPYC)."]}}